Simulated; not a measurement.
{"material": "A free film of polar orthorhombic (Pca2₁) Hf0.5Zr0.5O2 with (111) faces, 5 layers of cations thick, at its crystal's own lattice, with 1 × (O replaced by N on the polarisation's positive face and H⁺ added on its negative one) in the cell", "series": ["A free film of polar orthorhombic (Pca2₁) Hf0.5Zr0.5O2 with (111) faces, 5 layers of cations thick, at its crystal's own lattice. What changes is what cancels the polarisation's bound charge.", "A free film of a compound in the phase polar orthorhombic (Pca2₁) with (111) faces, 5 layers of cations thick, at its crystal's own lattice, with 1 × (O replaced by N on the polarisation's positive face and H⁺ added on its negative one) in the cell. What changes is the compound."], "method": "Plane-wave PAW DFT in VASP 6.6.1, with static nuclei and a 600 eV cutoff, on a neutral periodic film of Zr10Hf10O39HN with 14 Å of vacuum and a dipole correction. It was cut from the crystal's r²SCAN+rVV10 structure (indexed on a cell of 5.248, 5.039 and 5.061 Å at 90.0°, 90.2° and 90.0°), with a face of 7.142 × 7.275 Å at 60.9°. Hf and Zr fill alternate planes, which cross the film. Energies are on a 1×2 k-mesh that is shifted off Γ. Levels are on a 2×2 one with Γ, which can miss a band's edge, and so are HSE06's energies, as differences from r²SCAN+rVV10's. One-shot HSE06 is HSE06's energy and levels on r²SCAN+rVV10's orbitals, without self-consistency. There is no vibrational energy, substrate or electrode. The learned potential PET-MAD, with an electrostatic term of ours, relaxed 781 arrangements of a face on 1 cut of the crystal, with the inside held, and then 48 whole films. It also relaxed 2 starts made from the forms that like films take at another thickness or strain, in a smaller cell or in a like compound, or from its own with Hf and Zr exchanged. This film comes from such a start. With steps from PET-MAD, r²SCAN+rVV10 relaxed 5 structures, and this is the lowest that keeps the phase. The others ended +0.18, +0.23, +0.29 and +0.29 eV from it. No larger cell was searched, and no other phase unless this film or a like one fell into it. Every atom was free, with no symmetry. The other functionals' values are single points on that structure and on its crystal's. By our own marks, a film keeps its phase if at most a twentieth of its middle layers' bonds break, as few are new, and as vectors they lie within 0.35 Å of the crystal's on average. A bond that moves by over 1.2 Å counts as broken.", "known_errors": ["We have no measured energy for this sort of ending.", "The crystals' ionisation energies in HSE06, one-shot or self-consistent, against 9 from photoemission on oxides and GaN: 7% off on average (our mark is 10%), and 3 are too large in size; the changes between them are 71% off (mark 50%), and 24 of 27 go the right way. This missed our marks.", "A search with twice the effort, from another seed, found a lower form, by over 0.02 J/m², in 3 of 34 films with an ending or moved ions that keep their phase. The largest gain was 0.09 J/m², or 8% of their mean surface energy.", "The records give the forms so found, but a film with no such start may have missed as much.", "With hydrogen on the faces, the levels depend on which of several nearly tied arrangements is lowest. In 33 of our first 94 watered films with several forms, those within 0.1 eV of each other differed by over 0.5 eV in the vacuum's step, and by up to 1.9 eV, or 30% of an ionisation energy.", "In PBEsol, Quantum ESPRESSO's energies for each area differ from VASP's by 1.1% on average, in 82 of our bare films.", "On average over the 306 of our bare Hf0.5Zr0.5O2 films that had both, one-shot HSE06 differs from self-consistent HSE06 by 0.2% in the energy for each area, +0.05 eV (+0.6%) in the ionisation energy and +0.13 eV (+2.4%) in the gap."], "thickness_at_the_crystal's_density_nm": 1.47, "r²SCAN+rVV10_phase": "Of the 53 bonds that its middle has as cut, it has broken 0, and it has made 0 new. As vectors they lie 0.03 Å from the crystal's. The coordination there is 6.8. So it keeps its phase.", "energies": {"about": "The film's energy over that of its crystal and the gases, for the area of its two faces, so it's their mean. The cell takes up 1 NH3 and gives off 1 H2O, as free molecules at 0 K.", "surface_energy_J_per_m2": {"r²SCAN+rVV10": 1.766, "r²SCAN": 1.526, "PBEsol": 1.428, "LDA": 1.669, "one-shot HSE06": 1.389, "spread_as_percent_of_the_main_value": 21}, "the_compound's_usual_phase": "monoclinic (P2₁/c)", "the_film's_energy_over_that_phase's_crystal_and_the_gases_meV_per_cation": {"r²SCAN+rVV10": 538.9, "r²SCAN": 487.0, "PBEsol": 459.7, "LDA": 516.0, "one-shot HSE06": 459.6}, "its_own_crystal's_part_of_that_meV_per_cation": {"r²SCAN+rVV10": 38.7, "r²SCAN": 54.6, "PBEsol": 55.2, "LDA": 43.3, "one-shot HSE06": 66.1}, "energy_of_the_change_from_the_bare_film_eV": {"for": "each pair of charges", "r²SCAN+rVV10": 0.586, "r²SCAN": 0.638, "PBEsol": 0.439, "LDA": 0.444, "one-shot HSE06": 0.531, "methods_agree_on_the_sign": "yes"}}, "r²SCAN+rVV10_stress": {"about": "The film's stress beyond its crystal's, as the mean of its two faces. It's positive where a face would shrink, and x is along the cell's first axis.", "surface_stress_N_per_m": {"xx": 3.87, "yy": 3.31, "xy": 0.29}}, "r²SCAN+rVV10_polarisation": {"the_crystal's_bound_charge_by_formal_charges": "0.87 e on each face of the cell (31 μC/cm²), positive on the bottom", "opposite_charge_of_the_moved_ions_e": 1, "cations'_mean_shift_against_the_anions_along_x_y_and_the_normal_A": {"in_the_crystal": [0.204, -0.127, -0.16], "in_the_film's_middle": [0.195, -0.128, -0.177]}, "about_that_shift": "The film's is the crystal's, plus the mean change in each middle cation's offset from the centre of the 8 anions that are its nearest in the unstrained crystal. ", "that_shift_in_the_middle_along_the_crystal's_as_percent_of_it": 101}, "levels_eV": {"the_top's_vacuum_over_the_bottom's": {"r²SCAN+rVV10": -0.5, "r²SCAN": -0.5, "PBEsol": -0.49, "LDA": -0.51}, "about_the_edges": "Against the vacuum beside each face. The film's own edges are its last filled and first empty levels, wherever in the film they lie. The crystal's edges are those of the bulk, placed by the mean potential at the middle layers' cations, so they leave out surface states and confinement.", "the_film's_own_edges": {"r²SCAN+rVV10": {"top": {"ionisation_energy": 6.21, "electron_affinity": 1.99}, "bottom": {"ionisation_energy": 6.71, "electron_affinity": 2.49}, "gap": 4.22}, "one-shot HSE06": {"top": {"ionisation_energy": 6.85, "electron_affinity": 1.52}, "bottom": {"ionisation_energy": 7.35, "electron_affinity": 2.03}, "gap": 5.32}}, "the_crystal's_edges": {"r²SCAN+rVV10": {"top": {"ionisation_energy": 6.4, "electron_affinity": 1.85}, "bottom": {"ionisation_energy": 6.91, "electron_affinity": 2.36}, "gap": 4.55}, "one-shot HSE06": {"top": {"ionisation_energy": 7.15, "electron_affinity": 1.37}, "bottom": {"ionisation_energy": 7.65, "electron_affinity": 1.88}, "gap": 5.78}}, "change_in_the_crystal's_ionisation_energy_from_the_bare_film_as_the_faces'_mean": {"r²SCAN+rVV10": -0.66, "one-shot HSE06": -0.66, "methods_agree_on_the_sign": "yes"}}, "r²SCAN+rVV10_structure": {"about": "Coordinations are Hoppe's effective ones, with their weighted bond lengths. An anion's charge is Bader's, with its hydrogens'. A face's anions are those down to 1.2 Å under its outer layer of cations.", "space_group_within_0.05_A": "P1", "its_cut_leaves_two_like_faces": false, "the_crystal": {"coordination": 6.8, "bond_A": 2.139, "bader_charge_e": 2.67, "anions": ["4 O on 3 cations at 2.11 Å, -1.33 e", "4 O on 4 cations at 2.18 Å, -1.35 e"]}, "layers_of_cations_from_the_top": {"coordination": [5.9, 6.8, 6.8, 6.8, 5.6], "bond_A": [2.119, 2.139, 2.138, 2.15, 2.114], "bader_charge_e": [2.65, 2.68, 2.67, 2.64, 2.62]}, "spacings_between_them_A": [2.938, 2.955, 2.953, 2.919], "their_changes_from_the_crystal's_percent": [-0.4, 0.2, 0.1, -1.0], "each_face's_anions_and_any_foreign_ones_inside": {"top": ["1 O on 2 cations at 2.00 Å, -1.27 e", "4 O on 3 cations at 2.15 Å, -1.34 e", "2 O on 4 cations at 2.18 Å, -1.33 e", "1 OH on 2 cations at 2.20 Å, -0.71 e"], "bottom": ["2 O on 2 cations at 2.05 Å, -1.31 e", "4 O on 3 cations at 2.15 Å, -1.34 e", "2 O on 4 cations at 2.17 Å, -1.35 e"], "inside": ["1 N on 4 cations at 2.13 Å, -1.64 e"]}, "cell_A": [[7.142, 0.0, 0.0], [3.541, 6.355, 0.0], [0.0, 0.0, 28.9]], "fractional_positions": {"H": "0.2910 0.3116 0.7577", "O": "0.2485 0.2655 0.7306; 0.7415 0.9704 0.7180; 0.3137 0.8617 0.7105; 0.8010 0.3338 0.7084; 0.1433 0.6432 0.6933; 0.6767 0.6843 0.6666; 0.1369 0.1817 0.6548; 0.5111 0.2724 0.6527; 0.9344 0.9544 0.6261; 0.4041 0.6515 0.6154; 0.9921 0.5428 0.6117; 0.4809 0.9913 0.6073; 0.8046 0.3391 0.5890; 0.3361 0.3602 0.5642; 0.7994 0.8604 0.5537; 0.1817 0.9496 0.5500; 0.5894 0.6380 0.5233; 0.0584 0.3405 0.5140; 0.6515 0.2264 0.5103; 0.1415 0.6745 0.5050; 0.4634 0.0214 0.4869; 0.9968 0.0407 0.4626; 0.4571 0.5416 0.4505; 0.8406 0.6361 0.4481; 0.2485 0.3177 0.4211; 0.7143 0.0297 0.4125; 0.3088 0.9093 0.4080; 0.8024 0.3568 0.4034; 0.1218 0.7073 0.3826; 0.1132 0.2221 0.3471; 0.5048 0.3147 0.3436; 0.9044 0.0127 0.3189; 0.3808 0.6930 0.3052; 0.9851 0.5762 0.3040; 0.4508 0.0434 0.2999; 0.7693 0.4005 0.2669; 0.3142 0.3864 0.2495; 0.7725 0.9055 0.2476; 0.1413 0.0057 0.2423", "Hf": "0.9879 0.9973 0.6916; 0.9911 0.4697 0.6836; 0.6699 0.6745 0.5883; 0.6532 0.1636 0.5864; 0.3295 0.3537 0.4862; 0.3173 0.8416 0.4827; 0.9866 0.0383 0.3855; 0.9759 0.5261 0.3801; 0.6574 0.7209 0.2877; 0.6194 0.2136 0.2778", "Zr": "0.4806 0.0160 0.6840; 0.4770 0.5458 0.6825; 0.1497 0.2110 0.5822; 0.1366 0.7033 0.5782; 0.8049 0.8977 0.4803; 0.7966 0.3865 0.4768; 0.4675 0.5834 0.3773; 0.4581 0.0646 0.3744; 0.1309 0.2542 0.2756; 0.0983 0.7793 0.2722", "N": "0.6567 0.7256 0.3583"}}, "run_times": ["a crystal's r²SCAN+rVV10 relaxation in VASP, with steps from PET-MAD, 2 runs (12 atoms): 255 to 281 s each on 16 vCPUs (AMD EPYC, Intel Xeon).", "a search of the faces with the learned potential PET-MAD, 5 runs (60 to 61 atoms): 336 to 985 s each on 16 vCPUs (AMD EPYC, Intel Xeon).", "a film's r²SCAN+rVV10 relaxation in VASP, with steps from PET-MAD, 8 runs (60 to 61 atoms): 682 to 1,035 s each on 16 vCPUs (AMD EPYC, Intel Xeon).", "relaxations with the learned potential PET-MAD, 3 runs (60 to 61 atoms): 39 to 122 s each on 8 vCPUs (AMD EPYC, Intel Xeon).", "a film's single points in VASP, in r²SCAN+rVV10, r²SCAN, PBEsol and the LDA, with Bader's charges by critic2, 2 runs (60 to 61 atoms): 1,193 to 1,235 s each on 16 vCPUs (AMD EPYC).", "a film's one-shot HSE06 single point in VASP, after one in r²SCAN+rVV10, 2 runs (60 to 61 atoms): 1,183 to 1,261 s each on 16 vCPUs (Intel Xeon).", "a crystal's single points in VASP, in r²SCAN+rVV10, r²SCAN, PBEsol and the LDA, with Bader's charges by critic2 (12 atoms): 248 s on 8 vCPUs (AMD EPYC).", "a crystal's one-shot HSE06 single point in VASP, after one in r²SCAN+rVV10, 3 runs (12 atoms): 174 to 248 s each on 8 vCPUs (AMD EPYC).", "a crystal's single points in VASP, in r²SCAN+rVV10, r²SCAN, PBEsol and the LDA, with Bader's charges by critic2, 2 runs (12 atoms): 169 to 322 s each on 16 vCPUs (AMD EPYC).", "a molecule's r²SCAN+rVV10 relaxation in VASP, and its single points in the other functionals, 2 runs (3 to 4 atoms): 344 to 457 s each on 16 vCPUs (AMD EPYC, Intel Xeon)."]}